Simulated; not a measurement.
{"formula": "C32H28F6N8O4Zn", "space_group": "P-1", "property": "point defect", "of": {"defect": "H vacancy", "site_is_one_of": [["H", "2i", -0.0159, 0.6263, 0.0408], ["H", "2i", 0.0897, 0.3663, 0.3213], ["H", "2i", 0.0926, 0.2423, 0.4532], ["H", "2i", 0.0885, 0.2484, 0.1352], ["H", "2i", 0.1535, 0.914, 0.5058], ["H", "2i", 0.1597, 0.0755, 0.6963], ["H", "2i", 0.1518, 0.6929, 0.35], ["H", "2i", 0.2058, 0.4259, 0.682], ["H", "2i", 0.2498, 0.3889, 0.1131], ["H", "2i", 0.3329, 0.814, 0.0929], ["H", "2i", 0.3913, 0.7288, 0.6836], ["H", "2i", 0.444, 0.6053, 0.8694], ["H", "2i", 0.4936, 0.2346, 0.5482], ["H", "2i", 0.4539, 0.4159, 0.8416]]}, "method": {"name": "HSE06 supercell at one k-point, with the atoms held where r²SCAN+rVV10 left them after a search in PBEsol, and corrected for its size", "program": "VASP 6.6.1, with our DFT code for the band gap and the permittivities, and pydefect 0.10.1 for the correction"}, "notes": ["Charges from +3 to −1 were calculated, in a supercell of 79 atoms whose images lie 8.5 Å apart. There, at one mean-value k-point, away from Γ, VASP relaxed ten defect structures with PBEsol, and then, with r²SCAN+rVV10, the best at each charge that the defect held. A relaxation stops, often at its first step in the second functional, once it is predicted to gain under 4 meV more in the first or 8 meV in the second, and that gain is counted. One that runs out of steps may have up to 50 meV left. The size correction (after Kumagai and Oba) uses a static permittivity of 3.3 to 3.6 by axis. Of the 14 sites that H has, only three were calculated.", "The remaining notes are on the crystal's structure and ground state.", "The gap in r²SCAN+rVV10 is typically 20 to 30% too narrow, by our tests."], "caution": "Some of these results are doubtful; see the notes after them.", "values": {"host_band_gap_eV": 5.27, "stable_charges": [0, -1], "further_charges_may_be_stable": true, "transition_levels": [{"charges": "0/-1", "above_valence_band_eV": 3.71, "below_conduction_band_eV": 1.56}]}, "structure": {"cell": {"a": 8.549, "b": 9.189, "c": 11.257, "alpha": 83.12, "beta": 69.02, "gamma": 68.01}, "sites": [["Zn", "1a", 0, 0, 0], ["C", "2i", 0.0108, 0.3094, 0.3957], ["C", "2i", 0.018, 0.184, 0.2063], ["C", "2i", 0.0958, 0.6302, 0.0623], ["C", "2i", 0.1036, 0.9067, 0.608], ["C", "2i", 0.1063, 0.9844, 0.703], ["C", "2i", 0.1611, 0.5715, 0.5238], ["C", "2i", 0.2204, 0.5133, 0.103], ["C", "2i", 0.2278, 0.5923, 0.3933], ["C", "2i", 0.2574, 0.4424, 0.58], ["C", "2i", 0.2694, 0.7339, 0.0894], ["C", "2i", 0.3583, 0.0917, 0.8795], ["C", "2i", 0.3898, 0.4853, 0.3182], ["C", "2i", 0.4188, 0.3354, 0.5053], ["C", "2i", 0.4676, 0.5081, 0.1774], ["C", "2i", 0.4843, 0.3565, 0.3749], ["C", "2i", 0.4674, 0.9915, 0.2329], ["O", "2i", 0.2606, 0.0107, 0.9149], ["O", "2i", 0.3383, 0.2202, 0.9177], ["N", "2i", 0.0232, 0.8004, 0.6673], ["N", "2i", 0.0306, 0.9262, 0.8184], ["N", "2i", 0.1283, 0.7673, 0.0537], ["N", "2i", 0.3292, 0.5814, 0.12], ["H", "2i", -0.0159, 0.6263, 0.0408], ["H", "2i", 0.0897, 0.3663, 0.3213], ["H", "2i", 0.0926, 0.2423, 0.4532], ["H", "2i", 0.0885, 0.2484, 0.1352], ["H", "2i", 0.1535, 0.914, 0.5058], ["H", "2i", 0.1597, 0.0755, 0.6963], ["H", "2i", 0.1518, 0.6929, 0.35], ["H", "2i", 0.2058, 0.4259, 0.682], ["H", "2i", 0.2498, 0.3889, 0.1131], ["H", "2i", 0.3329, 0.814, 0.0929], ["H", "2i", 0.3913, 0.7288, 0.6836], ["H", "2i", 0.444, 0.6053, 0.8694], ["H", "2i", 0.4936, 0.2346, 0.5482], ["H", "2i", 0.4539, 0.4159, 0.8416], ["F", "2i", 0.3475, 0.9185, 0.2678], ["F", "2i", 0.3829, 0.1398, 0.2031], ["F", "2i", 0.4954, 0.999, 0.662]], "relaxed_in": "r²SCAN+rVV10", "starting_structure": "a measured one from the Crystallography Open Database"}, "ground_state": {"method": "r²SCAN+rVV10", "program": "our DFT code", "energy_above_hull_meV_per_atom": 280, "magnetic_order": "none"}, "notes_on_the_results": {"notes": ["VASP then ran HSE06 on three of the defect's structures and on the perfect cell, with the atoms held. Those are the states that were stable in r²SCAN or might become so, and the hybrid hasn't tested any other charge. The valence-band top is the perfect cell's highest level, moved by r²SCAN's step from its k-point to the true top, and the gap of 5.3 eV is HSE06's by our DFT code.", "As the Fermi level rises through the gap, the defect's charge seems to go from 0 to −1. (0/−1) lies 3.71 eV above the valence-band top and 1.56 eV below the conduction-band bottom. No positive state was found to be stable in the gap (though the crossing (+1/0) lies only 0.17 eV inside the valence band).", "Counting from the valence-band top, the study from r²SCAN+rVV10's energies, in the same gap, has (0/−1) at 3.66 eV.", "At a charge of 0, with one unpaired electron and 75% of the atoms' spin on one C, its nearest C (at first 1.09 Å away) moves about 0.1 Å outwards. At a charge of −1, its nearest C (at first 1.09 Å away) moves about 0.1 Å inwards.", "It didn't settle on every site, so a lower one may have been missed.", "The study in r²SCAN has these doubts, which the hybrid hasn't tested. A separate search, for the crystal's doping limits, found this defect lower, with a formation energy at the valence-band top of 4.87 eV at a charge of −1, though perhaps on another site. So a stable charge or a level may be missing or wrong here.", "HSE06 often makes so wide a gap too narrow, by a few tenths of an eV or, in the widest, by over 2 eV, so levels may lie further from one edge or both than is given, and one just inside the true gap may be missed."], "on_the_method": {"known_error": "This sort of defect wasn't checked systematically, but donors' levels deeper than 0.1 eV were 0.3 eV from measured ones on average, and anion vacancies' 0.5 eV."}}, "run_times": {"this_property": ["Our DFT code, r²SCAN single point, 2 runs (79 atoms): 7 s (18 k-points) and 25 s (60 k-points) on 16 vCPUs (AMD EPYC).", "Our DFT code, r²SCAN single point with band energies, 4 runs (79 atoms): from 15 s (18 k-points, bands at 15 k-points) to 44 s (36 k-points, bands at 4 k-points) on 16 vCPUs, summing to 2.2 min.", "Our DFT code, HSE06 single point with band energies (79 atoms, 12 k-points, bands at 2 k-points): 5.1 min on 32 vCPUs (Intel Xeon).", "Our DFT code, r²SCAN DFPT Γ-point phonons, permittivity and Born charges with their ground state (79 atoms, 18 k-points, further k-points of its own for the field's response): 3.1 min on 16 vCPUs (AMD EPYC).", "pydefect, finite-size charge corrections, 10 runs: 2 s each on 4 vCPUs, summing to 20 s.", "Its runs, timed or not, include those on the perfect crystal, and the semilocal search for the defect's structures."]}}